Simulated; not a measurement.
{"material": "amorphous Si₄₈Al₃₃B₁₉ oxide", "family": "silicate glasses and oxynitrides", "design": {"base": "Si", "second": "B", "second_percent": 19, "third": "Al", "third_percent": 33, "fourth": null, "fourth_percent": 0, "nitrogen": 0}, "nominal_atomic_percent": {"Al": 12.04, "B": 6.93, "O": 63.5, "Si": 17.52}, "method": "One cell of this glass, which learned potentials quenched from the melt and DFT then relaxed. One cell's values scatter about the glass's. Springs kept the hot anions from pairing. So fast a quench leaves more disorder than a real glass has, and the composition may really crystallise or unmix. VASP then calculated the cells in r²SCAN+rVV10 at one k-point, without spin. A cell counts as relaxed if no force is over 0.15 eV/Å. A learned potential proposes how the ions follow a strain or a field, and directions in which it slides are pinned. That can leave one cell's modulus a fifth too high. The moduli are Voigt's averages, an upper bound. Neighbours are counted within 1.32 times the cation's usual distance to its three nearest anions, and their means are over the cations. The mean bond length averages each kind of bond's median. The formation energy is from the elements' crystals and molecules, whose runs had their own cutoff and k-meshes, with no correction. The electrons' responses are plain r²SCAN's. The spectrum is of independent electrons on a finer mesh, with the empty bands raised by HSE06's shift. Tauc's line is fitted where α is 30,000 to 200,000 per cm, and no gap is given where it ends well below the cells' lowest transitions. The index is at 633 nm, from ε∞ in a finite field, with that spectrum's dispersion.", "check_against_measurements": {"summary": "Against measurements on dense films and bulk glasses of oxides and oxynitrides, this method's mean error, and its root-mean-square error in a change, were: density 1% low and 5% (45 cases); Young's modulus 18% low and 21% (29 cases); index 1% high and 3% (34 cases); dielectric constant κ 3% low and 37% (76 cases); Tauc gap 13% low and 23% (31 cases, and 1 with no value). Over amorphous materials of all sorts, they were 1% high and 2% for 50 bond lengths, and 1% high and 13% for 53 coordination numbers. No formation energy or thermal conductivity was compared.", "properties": {"density": {"bar": "met", "least_change_taken_as_resolved": "12%"}, "Young's modulus": {"bar": "missed, with an error in a change of 21% (23% among films), against a bar of 11% and 64% for predicting no change", "least_change_taken_as_resolved": "26%"}, "refractive index": {"bar": "missed, with an error in a change of 4.1% among films, against a bar of 3.5% and 19% for predicting no change", "least_change_taken_as_resolved": "7%"}, "dielectric constant κ": {"bar": "missed, with an error in a change of 37% (45% among films), against a bar of 15% and 90% for predicting no change", "least_change_taken_as_resolved": "57%"}, "Tauc gap": {"bar": "missed, with an error in a change of 23%, against a bar of 9% and 39% for predicting no change", "least_change_taken_as_resolved": "26%"}, "mean bond length": {"bar": "missed, with an error in a change of 2.7% among films, against a bar of 2% and 22% for predicting no change", "least_change_taken_as_resolved": "4%"}, "mean coordination number": {"bar": "missed, with an error in a change of 13% (15% among films), against a bar of 10% and 69% for predicting no change", "least_change_taken_as_resolved": "17%"}}}, "atoms_in_the_cell": {"Al": 11, "B": 7, "O": 61, "Si": 17}, "density_g_per_cm3": 2.25, "youngs_modulus_gpa": 59.229, "mean_coordination": 3.8, "mean_bond_length_angstrom": 1.619, "formation_energy_ev_per_atom": -2.895, "static_dielectric_constant": 4.606, "refractive_index": 1.494, "tauc_gap_ev": 6.819, "bulk_modulus_gpa": 34.289, "shear_modulus_gpa": 24.432, "electronic_dielectric_constant": 2.206, "hse06_gap_between_levels_at_gamma_ev": 6.015, "failures": [], "structure_from_the_learned_potential": {"cubic_cell_side_angstrom": 11.024, "positions_angstrom": {"Al": [[1.157, 9.575, 6.93], [7.802, 2.044, 2.154], [5.984, 3.697, 6.017], [0.915, 3.884, 9.141], [10.322, 0.806, 8.531], [1.862, 3.735, 4.809], [2.732, 10.856, 3.393], [4.944, 8.804, 1.979], [1.679, 7.018, 2.08], [6.819, 1.112, 6.542], [3.589, 3.812, 10.784]], "B": [[2.695, 5.921, 9.165], [5.748, 2.442, 10.022], [7.972, 10.592, 8.637], [10.101, 7.614, 2.117], [10.489, 7.283, 5.909], [6.903, 8.929, 10.648], [4.068, 6.027, 1.204]], "O": [[0.298, 5.192, 8.186], [7.244, 7.681, 10.481], [4.599, 2.941, 9.654], [0.556, 0.229, 7.261], [9.242, 10.419, 8.392], [4.618, 5.056, 0.437], [9.93, 7.1, 7.114], [4.731, 7.202, 1.522], [6.877, 0.186, 5.064], [3.4, 2.866, 4.627], [0.168, 2.086, 1.452], [2.416, 4.68, 9.726], [4.066, 8.596, 8.188], [4.201, 0.247, 4.459], [10.182, 1.124, 10.226], [5.303, 1.984, 6.115], [2.648, 9.331, 6.092], [5.999, 9.515, 0.549], [2.917, 1.092, 6.63], [2.563, 2.639, 0.476], [8.421, 2.315, 3.7], [10.48, 6.425, 4.876], [10.305, 8.588, 3.046], [7.454, 0.469, 1.503], [0.085, 8.571, 5.666], [7.341, 2.808, 6.911], [7.479, 10.101, 10.061], [3.428, 9.819, 2.026], [2.38, 1.367, 2.768], [10.785, 3.731, 10.407], [0.755, 4.371, 3.613], [2.789, 5.826, 1.655], [1.386, 8.434, 1.074], [1.218, 10.248, 3.975], [5.792, 1.098, 10.474], [4.853, 4.727, 6.687], [9.337, 3.841, 5.631], [9.534, 6.665, 9.645], [5.736, 9.406, 3.373], [6.881, 4.252, 4.665], [1.411, 8.877, 8.49], [2.433, 5.186, 5.539], [1.288, 2.323, 8.453], [10.908, 6.428, 2.244], [8.747, 4.782, 7.983], [2.987, 6.065, 7.881], [5.281, 9.472, 6.04], [0.958, 2.61, 5.813], [9.666, 2.19, 7.726], [9.119, 4.869, 3.291], [4.181, 7.149, 5.905], [6.928, 3.18, 10.029], [6.643, 3.273, 1.643], [1.595, 0.101, 0.659], [8.828, 2.808, 0.795], [1.73, 7.673, 3.687], [3.188, 9.48, 10.441], [6.997, 0.173, 7.984], [9.178, 7.623, 1.122], [2.671, 7.032, 9.947], [7.975, 5.325, 0.308]], "Si": [[10.315, 2.415, 0.138], [1.72, 1.612, 1.34], [4.007, 8.608, 6.554], [8.553, 6.751, 10.901], [10.61, 5.408, 3.598], [8.38, 3.807, 4.305], [2.801, 8.491, 9.207], [8.876, 3.407, 7.118], [7.491, 3.8, 0.39], [9.909, 5.901, 8.245], [0.636, 8.772, 4.025], [3.874, 1.618, 5.444], [3.621, 5.711, 6.432], [1.428, 1.671, 6.99], [5.641, 10.272, 4.695], [2.298, 9.702, 0.742], [6.663, 0.053, 0.222]]}}, "structure_relaxed_by_dft": {"cubic_cell_side_angstrom": 11.046, "positions_angstrom": {"Al": [[1.143, 9.593, 6.949], [7.844, 2.042, 2.144], [5.994, 3.702, 6.017], [0.941, 3.902, 9.165], [10.323, 0.79, 8.535], [1.857, 3.738, 4.819], [2.743, 10.876, 3.397], [4.951, 8.827, 1.984], [1.681, 7.04, 2.087], [6.813, 1.126, 6.565], [3.6, 3.822, 10.812]], "B": [[2.713, 5.937, 9.19], [5.749, 2.444, 10.044], [7.968, 10.615, 8.649], [10.118, 7.628, 2.129], [10.519, 7.291, 5.922], [6.914, 8.942, 10.68], [4.086, 6.044, 1.213]], "O": [[0.319, 5.215, 8.218], [7.264, 7.7, 10.513], [4.598, 2.947, 9.677], [0.558, 0.235, 7.286], [9.24, 10.437, 8.403], [4.632, 5.059, 0.45], [9.963, 7.105, 7.13], [4.747, 7.229, 1.515], [6.879, 0.192, 5.094], [3.401, 2.88, 4.629], [0.172, 2.083, 1.447], [2.436, 4.693, 9.754], [4.058, 8.624, 8.201], [4.204, 0.251, 4.466], [10.224, 1.121, 10.228], [5.306, 1.999, 6.118], [2.635, 9.368, 6.109], [6.003, 9.533, 0.562], [2.926, 1.101, 6.635], [2.574, 2.654, 0.491], [8.471, 2.319, 3.687], [10.522, 6.432, 4.889], [10.324, 8.605, 3.057], [7.469, 0.466, 1.506], [0.09, 8.588, 5.678], [7.342, 2.822, 6.932], [7.478, 10.122, 10.083], [3.434, 9.838, 2.036], [2.386, 1.367, 2.779], [10.825, 3.728, 10.42], [0.764, 4.377, 3.617], [2.799, 5.854, 1.661], [1.39, 8.456, 1.084], [1.222, 10.274, 3.975], [5.789, 1.099, 10.509], [4.875, 4.755, 6.675], [9.35, 3.839, 5.65], [9.554, 6.676, 9.668], [5.739, 9.434, 3.38], [6.905, 4.23, 4.667], [1.406, 8.905, 8.511], [2.421, 5.178, 5.577], [1.316, 2.362, 8.443], [10.94, 6.444, 2.256], [8.79, 4.782, 8.009], [3.012, 6.067, 7.905], [5.268, 9.492, 6.046], [0.959, 2.586, 5.797], [9.67, 2.177, 7.737], [9.148, 4.883, 3.308], [4.155, 7.173, 5.917], [6.939, 3.173, 10.045], [6.673, 3.263, 1.638], [1.619, 0.111, 0.663], [8.855, 2.801, 0.773], [1.733, 7.701, 3.694], [3.196, 9.501, 10.469], [6.993, 0.186, 8.006], [9.195, 7.621, 1.133], [2.674, 7.056, 9.96], [7.997, 5.324, 0.295]], "Si": [[10.348, 2.412, 0.126], [1.73, 1.62, 1.349], [3.993, 8.634, 6.567], [8.57, 6.76, 10.927], [10.643, 5.421, 3.606], [8.412, 3.805, 4.308], [2.799, 8.521, 9.23], [8.887, 3.408, 7.137], [7.512, 3.798, 0.379], [9.942, 5.916, 8.27], [0.632, 8.799, 4.036], [3.878, 1.629, 5.444], [3.622, 5.723, 6.446], [1.433, 1.673, 6.998], [5.647, 10.297, 4.709], [2.305, 9.724, 0.749], [6.664, 0.052, 0.228]]}}, "run_times": ["melt and quench on the learned potential PET-MAD-S 1.6 (with VASP's single points, to correct its pressure), 6 runs (96 to 104 atoms): 3,022 to 6,952 s each on 4 vCPUs (AMD EPYC, Intel Xeon).", "r²SCAN+rVV10 relaxation in VASP, 6 runs (96 to 104 atoms): 202 to 1,063 s each on 16 vCPUs (AMD EPYC, Intel Xeon).", "r²SCAN response to a field in VASP, 4 runs (96 to 104 atoms): 623 to 1,383 s each on 16 vCPUs (AMD EPYC, Intel Xeon).", "r²SCAN+rVV10 force constants in VASP, 4 runs (96 to 104 atoms): 396 to 669 s each on 16 vCPUs (AMD EPYC, Intel Xeon).", "r²SCAN+rVV10 elastic constants in VASP, 6 runs (96 to 104 atoms): 616 to 1,638 s each on 16 vCPUs (AMD EPYC, Intel Xeon).", "HSE06 levels in VASP, 4 runs (96 to 104 atoms): 116 to 195 s each on 16 vCPUs (AMD EPYC, Intel Xeon).", "r²SCAN optical spectrum in VASP, 4 runs (96 to 104 atoms): 351 to 752 s each on 16 vCPUs (AMD EPYC, Intel Xeon).", "r²SCAN response to a field in VASP (again, by damped steps, as the Born charges had missed their sum rule), 3 runs (96 to 104 atoms): 858 to 1,808 s each on 16 vCPUs (AMD EPYC, Intel Xeon)."]}